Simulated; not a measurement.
{"series": "Capture at the (+3/+2) level of Ba_Hf in monoclinic HfO₂, alone and with a neighbouring defect", "what_changes": "the neighbour", "about": "These values are gathered from the members' own records, and the series may have further members that aren't given here. A pair of members is compared in the methods that have both. The methods disagree on it if two put it in opposite orders, each by more than any stated margin, and it's otherwise too close to tell if one is within that margin. Signs are counted likewise. A percentage is null where the mean size is within the margin. Agreement between methods doesn't show that they're right.", "quantities": [{"quantity": "the level above the valence band, in eV", "methods_and_checks": ["DFT, in supercells of 120 to 224 sites, with the screened hybrid HSE06, r²SCAN with 1/ε∞ of exact exchange (DD-r²SCAN), the middle-range hybrid HISS and plain r²SCAN. Each has its own band edges and its own curves, along the line between the two charges' minima. A small v is a vacancy. HSE06's levels passed their lab check, missing 55 measured ones, mostly in Si, Ge and GaN, by 0.13 eV on average (10% of the gap), while HISS's and r²SCAN's failed it. HSE06's differences within a host missed by 0.14 eV, nearly their own mean size, its only three in oxides were about 0.4 eV too shallow, and no gate oxide or silicon nitride was checked."], "members": [{"member": "Ba_Hf–N_O", "note": "Its own record has further notes. In Ba_Hf–N_O(+3), N has left its site. In Ba_Hf–N_O(+2), N has left its site.", "HSE06": 1.26, "DD-r²SCAN": 1.54, "HISS": 1.64, "r²SCAN": 0.54}, {"member": "Ba_Hf–S_O", "note": "Its own record has further notes. In Ba_Hf–S_O(+3), S has left its site. In Ba_Hf–S_O(+2), S has left its site.", "HSE06": 1.04, "DD-r²SCAN": 1.49, "HISS": 1.5, "r²SCAN": 0.4}, {"member": "Ba_Hf–Cu_i", "note": "Its own record has further notes. It's outside the gap in r²SCAN. The search for starts, in HSE06 or r²SCAN, met a state well under its own lowest Ba_Hf–Cu_i(+3), at this charge or another, in which the host had rearranged further or another defect had formed. That state wasn't taken as a start.", "HSE06": 0.5, "DD-r²SCAN": 0.96, "HISS": 0.96}, {"member": "Ba_Hf–W_Hf", "note": "Its own record has further notes. It's outside the gap in r²SCAN. The search for starts, in HSE06 or r²SCAN, met a state well under its own lowest Ba_Hf–W_Hf(+3), at this charge or another, in which the host had rearranged further or another defect had formed. That state wasn't taken as a start. The search for starts, in HSE06 or r²SCAN, met a state well under its own lowest Ba_Hf–W_Hf(+2), at this charge or another, in which the host had rearranged further or another defect had formed. That state wasn't taken as a start.", "HSE06": 0.35, "DD-r²SCAN": 0.81, "HISS": 0.81, "r²SCAN": -0.28}]}, {"quantity": "the mean of the two charges' relaxation energies, in eV", "methods_and_checks": ["DFT, in supercells of 120 to 224 sites, with the screened hybrid HSE06, r²SCAN with 1/ε∞ of exact exchange (DD-r²SCAN), the middle-range hybrid HISS and plain r²SCAN. Each has its own band edges and its own curves, along the line between the two charges' minima. A small v is a vacancy. These missed their lab check: 20 in HSE06, mostly in GaN, were too large by 0.17 eV on average (53% of their mean), as an offset and not a factor, though changes within a host were good to 28%."], "members": [{"member": "Ba_Hf–N_O", "note": "Its own record has further notes. In Ba_Hf–N_O(+3), N has left its site. In Ba_Hf–N_O(+2), N has left its site.", "HSE06": 1.41, "HISS": 1.54, "r²SCAN": 1.22}, {"member": "Ba_Hf–S_O", "note": "Its own record has further notes. In Ba_Hf–S_O(+3), S has left its site. In Ba_Hf–S_O(+2), S has left its site. r²SCAN's rests on an extended curve.", "HSE06": 1.3, "HISS": 1.48, "r²SCAN": 1.13}, {"member": "Ba_Hf–Cu_i", "note": "Its own record has further notes. HSE06's and r²SCAN's rest on an extended curve.", "HSE06": 1.33, "HISS": 1.49, "r²SCAN": 0.96}, {"member": "Ba_Hf–W_Hf", "note": "Its own record has further notes. HSE06's, DD-r²SCAN's, HISS's and r²SCAN's rest on an extended curve.", "HSE06": 1.24, "DD-r²SCAN": 1.38, "HISS": 1.48}]}, {"quantity": "the classical barrier to capturing an electron, in eV, where the level is in the gap and the curves give one under 2.5", "methods_and_checks": ["DFT, in supercells of 120 to 224 sites, with the screened hybrid HSE06, r²SCAN with 1/ε∞ of exact exchange (DD-r²SCAN), the middle-range hybrid HISS and plain r²SCAN. Each has its own band edges and its own curves, along the line between the two charges' minima. A small v is a vacancy. These missed their lab check: half of 16 in HSE06 were 0.12 to 2.3 eV where the measured activation energy is under 0.09, so a high one doesn't show that the real capture is slow."], "members": [{"member": "Ba_Hf–N_O", "note": "Its own record has further notes. In Ba_Hf–N_O(+3), N has left its site. In Ba_Hf–N_O(+2), N has left its site."}, {"member": "Ba_Hf–S_O", "note": "Its own record has further notes. In Ba_Hf–S_O(+3), S has left its site. In Ba_Hf–S_O(+2), S has left its site. HSE06's, DD-r²SCAN's, HISS's and r²SCAN's rest on an extended curve."}, {"member": "Ba_Hf–Cu_i", "note": "Its own record has further notes. HSE06's, DD-r²SCAN's and HISS's rest on an extended curve."}, {"member": "Ba_Hf–W_Hf", "note": "Its own record has further notes. HSE06's is over 2.5."}]}, {"quantity": "the classical barrier to capturing a hole, in eV, where the level is in the gap and the curves give one under 2.5", "methods_and_checks": ["DFT, in supercells of 120 to 224 sites, with the screened hybrid HSE06, r²SCAN with 1/ε∞ of exact exchange (DD-r²SCAN), the middle-range hybrid HISS and plain r²SCAN. Each has its own band edges and its own curves, along the line between the two charges' minima. A small v is a vacancy. These missed their lab check: half of 16 in HSE06 were 0.12 to 2.3 eV where the measured activation energy is under 0.09, so a high one doesn't show that the real capture is slow."], "members": [{"member": "Ba_Hf–N_O", "note": "Its own record has further notes. In Ba_Hf–N_O(+3), N has left its site. In Ba_Hf–N_O(+2), N has left its site.", "HSE06": 0.0, "DD-r²SCAN": 0.0, "HISS": 0.0, "r²SCAN": 0.09}, {"member": "Ba_Hf–S_O", "note": "Its own record has further notes. In Ba_Hf–S_O(+3), S has left its site. In Ba_Hf–S_O(+2), S has left its site.", "HSE06": 0.0, "DD-r²SCAN": 0.03, "HISS": 0.02}, {"member": "Ba_Hf–Cu_i", "note": "Its own record has further notes.", "DD-r²SCAN": 0.02, "HISS": 0.04}, {"member": "Ba_Hf–W_Hf", "note": "Its own record has further notes. DD-r²SCAN's and HISS's rest on an extended curve.", "DD-r²SCAN": 0.04, "HISS": 0.07}]}]}